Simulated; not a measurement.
{"formula": "LaIr2SnP", "space_group": "P4/nmm", "property": "surface energy and work function", "of": {"face": "(1 0 1)", "termination": "La, with IrP at 0.91 Å beneath it as cut"}, "method": {"name": "r²SCAN on a slab", "program": "dft", "known_error": "In our r²SCAN tests, work functions were 0.2 eV too low on average and up to 0.7 (37 faces of 16 crystals), and five elements' mean surface energies within 21% of measurement; compounds' are untested."}, "notes": ["The surface stress is rough: in our test on one face of a metal, it went from 0.8 to 1.9 N/m with the mesh and the thickness.", "The cut breaks 20.5 La–Ir (3.39 to 3.55 Å), 8.2 La–Sn (3.39 Å), 4.1 Ir–Ir (3.11 Å), 4.1 Ir–P (2.40 Å), 4.1 Ir–Sn (2.63 Å) and 4.1 La–P (3.17 Å) bonds per nm², for the two new faces together.", "The slab is bare and stoichiometric. A learned potential (PET-OMat) chose its cut and starting positions, from which r²SCAN relaxed it. A reconstruction may have been missed, and no other thickness was tried.", "The values leave out spin–orbit coupling."], "structure": {"origin_choice": 2, "cell": {"a": 4.403, "c": 10.144}, "sites": [["La", "2c", 0.25, 0.25, 0.275], ["Ir", "2a", 0.75, 0.25, 0], ["Ir", "2c", 0.25, 0.25, 0.593], ["Sn", "2c", 0.25, 0.25, 0.8584], ["P", "2b", 0.75, 0.25, 0.5]], "relaxed_in": "r²SCAN", "starting_structure": "a calculated one from the Open Quantum Materials Database", "slab": {"atoms": 30, "thickness_A": 12.1, "surface_cell": {"a": 4.4, "b": 11.06, "gamma": 90.0}}}, "values": {"surface_energy_J_per_m2": 1.42, "work_function_eV": 3.02, "tensile_surface_stress_averaged_over_directions_N_per_m": -0.8, "outer_atoms_move_out_from_slab_middle_A": {"La": -0.24}}, "ground_state": {"method": "r²SCAN", "program": "dft", "energy_above_hull_meV_per_atom": 8, "magnetic_order": "none"}, "run_times": {"this_property": ["The learned potential PET-OMat, first guess at the structure, which DFT may not use (10 atoms): 9 s on 4 vCPUs (AMD EPYC).", "The learned potential PET-OMat, screening and relaxations of candidate slabs, 4 runs (at most 112 atoms): from 35 s (1 face) to 3.7 min (13 faces) on 16 vCPUs, summing to 6.1 min.", "r²SCAN relaxation in a fixed cell, 4 runs (cell with vacuum): from 46 s (20 atoms, 81 k-points, 6 steps) to 2.1 min (30 atoms, 36 k-points, 7 steps) on 16 vCPUs, summing to 5.5 min.", "r²SCAN single point, 8 runs: from 10 s (10 atoms, 1,183 k-points) to 54 s (30 atoms, 65 k-points, cell with vacuum) on 16 vCPUs, summing to 4.2 min.", "Together these used 4.2 vCPU-hours.", "These runs were for 4 cuts of its faces together."]}}